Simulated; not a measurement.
{"formula": "TiCrC2", "space_group": "P6_3/mmc", "property": "surface energy and work function", "of": {"face": "(0 0 0 1)", "termination": "half a plane of Ti, with C at 1.29 Å beneath it as cut"}, "method": {"name": "r²SCAN on a slab", "program": "dft", "known_error": "In our r²SCAN tests on four faces of Fe and Ni, work functions were 0.25 to 1.0 eV too low, and Fe's mean surface energy matched measurement; other magnets' are untested."}, "notes": ["The slab was started in the crystal's magnetic order, and no other was tried at the face.", "The surface stress is rough: in our test on one face of a metal, it went from 0.8 to 1.9 N/m with the mesh and the thickness.", "The moments are sizes, for each element's outermost atoms, however deep those lie. Each is within a sphere whose radius is about 0.4 of its atom's shortest bond, so a change in that bond at the face changes the value by that alone.", "The cut leaves half of one plane on each side, and a face that ends in a whole plane can have very different values.", "The cut breaks 40.0 Ti–C (2.13 Å), 40.0 Ti–Cr (2.96 Å) and 26.7 Ti–Ti (2.94 Å) bonds per nm², for the two new faces together.", "The slab is bare and stoichiometric. A learned potential (PET-OMat) chose its cut and starting positions, from which r²SCAN relaxed it. A reconstruction may have been missed, and no other thickness was tried.", "The remaining notes are on the crystal's structure and ground state.", "r²SCAN puts the magnetic metals Cr, Fe and Co too low in energy beside many of their compounds, so one that has been made can seem unstable, most of all where that element is among its competing phases."], "caution": "Some of these results are doubtful; see the notes after them.", "values": {"surface_energy_J_per_m2": 4.05, "work_function_eV": 3.3, "tensile_surface_stress_averaged_over_directions_N_per_m": 2.1, "outer_atoms_move_out_from_slab_middle_A": {"Ti": -0.27}, "moment_within_spheres_of_topmost_atoms_μB": {"Cr": 0.46}, "their_moment_within_spheres_in_the_crystal_μB": {"Cr": 0.62}}, "structure": {"cell": {"a": 2.941, "c": 9.715}, "sites": [["Ti", "2a", 0, 0, 0], ["Cr", "2c", "1/3", "2/3", 0.25], ["C", "4f", "1/3", "2/3", 0.6326]], "relaxed_in": "r²SCAN", "starting_structure": "a calculated one from the Alexandria database", "slab": {"atoms": 64, "thickness_A": 19.4, "surface_cell": {"a": 5.09, "b": 5.89, "gamma": 90.0}}}, "ground_state": {"method": "r²SCAN", "program": "dft", "energy_above_hull_meV_per_atom": 60, "magnetic_order": "antiferromagnetic"}, "notes_on_the_results": {"notes": ["Those differ slightly, which adds to the error of any difference between the runs, and can by itself fail a check.", "Another cut of this face gives 4.22 J/m², as the mean of its two sides.", "Another cut of this face gives 3.6 J/m².", "The remaining notes are on the crystal's structure and ground state.", "DFT often gives a metal weak moments that the real one lacks, so this one's may not be real."]}, "run_times": {"this_property": ["The learned potential PET-OMat, first guess at the structure, which DFT may not use (32 atoms): 11 s on 4 vCPUs (Intel Xeon).", "The learned potential PET-OMat, screening and relaxations of candidate slabs, 5 runs: from 13 s (at most 96 atoms) to 3.1 min (at most 164 atoms, 1 face) on 16 vCPUs (AMD EPYC), summing to 7.7 min.", "r²SCAN relaxation in a fixed cell (64 atoms, 28 k-points, spin-polarised, cell with vacuum, 6 steps): 14 min on 16 vCPUs (AMD EPYC).", "r²SCAN single point, 2 runs (spin-polarised): 5 s (64 atoms, 60 k-points, cell with vacuum) and 6 s (32 atoms, 780 k-points) on one H100 GPU.", "r²SCAN relaxation in a fixed cell, with its SCF unconverged (160 atoms, 14 k-points, spin-polarised, cell with vacuum): 67 min on 32 vCPUs (AMD EPYC).", "r²SCAN relaxation in a fixed cell, with its SCF unconverged (160 atoms, 14 k-points, spin-polarised, cell with vacuum): 10 min on one H100 GPU.", "r²SCAN relaxation in a fixed cell, out of memory (160 atoms, 14 k-points, spin-polarised, cell with vacuum): 8 s on 32 vCPUs (AMD EPYC).", "r²SCAN relaxation in a fixed cell, 4 runs (spin-polarised, cell with vacuum): from 3.1 min (64 atoms, 56 k-points, 6 steps) to 16 min (160 atoms, 14 k-points, 6 steps) on 16 vCPUs (AMD EPYC), summing to 41 min.", "r²SCAN single point, 6 runs (spin-polarised): from 1.8 min (32 atoms, 770 k-points) to 19 min (160 atoms, 30 k-points, cell with vacuum) on 16 vCPUs (AMD EPYC), summing to 47 min.", "Together these used 65 vCPU-hours and 10 min of an H100.", "These runs were for 6 cuts of its faces together."]}}